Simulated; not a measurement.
{"formula": "Pd3PtSe4", "space_group": "P4_2/m", "property": "band gap", "method": {"name": "HSE06, without phonons or spin–orbit coupling, but for the values that name the coupling", "program": "dft", "known_error": "In our tests on nine compounds of Pd, Pt or Ir without moments, none an oxide, fluoride or chloride, HSE06 missed the measured gap by 0.3 eV on average, either way."}, "notes": ["The change that spin–orbit coupling makes to the gap is from HSE06 made self-consistent with it."], "caution": "The crystal's structure or ground state is in some doubt; see the notes after the results.", "values": {"band_gap_eV": 0.34, "gap_type": "indirect", "valence_top_at": "X", "conduction_bottom_at": "Γ", "least_direct_gap_eV": 0.83, "least_direct_gap_at": "Γ", "band_gap_with_spin_orbit_eV": 0.31, "least_direct_gap_with_spin_orbit_eV": 0.75}, "structure": {"cell": {"a": 6.795, "c": 6.972}, "sites": [["Pd", "2e", 0, 0, 0.25], ["Pd", "4j", 0.4668, 0.2583, 0], ["Pt", "2c", 0, 0.5, 0], ["Se", "8k", 0.1918, 0.3093, 0.2284]], "relaxed_in": "r²SCAN", "starting_structure": "a calculated one, made by putting other elements into a structure from the Materials Project or the Crystallography Open Database and relaxing it with the learned potential PET-OMat"}, "ground_state": {"method": "r²SCAN", "program": "dft", "energy_above_hull_meV_per_atom": 1, "band_gap_eV": 0.0, "band_gap_with_spin_orbit_eV": 0.0, "magnetic_order": "none"}, "notes_on_the_results": {"notes": ["The remaining notes are on the crystal's structure and ground state.", "The ground state's bands, in r²SCAN, touch or overlap only slightly, and that functional can close a real gap.", "Spin–orbit coupling takes the ground state's density of states at the Fermi level from 0.04 to 0.11 per eV per atom."]}, "run_times": {"this_property": ["HSE06 single point with band energies, 6 runs (16 atoms): from 16 s (3×3×3 k-mesh, bands at 5 k-points) to 72 s (32 k-points, bands at 3 k-points) on 16 vCPUs, summing to 3.8 min.", "HSE06 single point, 4 runs (16 atoms): from 14 s (3×3×3 k-mesh) to 50 s (32 k-points) on 16 vCPUs, summing to 2.2 min.", "HSE06+SOC single point (16 atoms, 32 k-points): 3.5 min on 32 vCPUs (Intel Xeon).", "HSE06+SOC single point with band energies (16 atoms, 32 k-points, bands at 3 k-points): 6.7 min on 16 vCPUs (Intel Xeon).", "Together these used 5.3 vCPU-hours."]}}